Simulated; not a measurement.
{"formula": "CdGa4As4S", "space_group": "R3m", "property": "second-order optical susceptibility", "method": {"name": "r²SCAN perturbation theory to third order, for the electrons at low frequency with the ions held", "program": "The DFT code, with our own scripts for the figures over directions", "known_error": "In our tests on CdTe, ZnGeP₂, GaAs and ZnO, whose gaps in r²SCAN are under 1.5 eV, the largest entries were 1.2, 1.2, 1.35 and 3.2 times those measured with infrared light (ZnO's by Zu et al., arXiv:2304.14532), and a smaller entry was far rougher."}, "notes": ["The response has local fields but no excitons, and keeps r²SCAN's own gap, which is about 0.9 eV on its k-mesh, though a mesh can miss the band edges.", "d is half of χ⁽²⁾, in Voigt's notation with x along a and z along c. Symmetry, and Kleinman's at low frequency, gives the entries that aren't listed, and all change sign in the inverted crystal.", "A powder's d is Kurtz and Perry's root mean square over orientations, which ignores phase matching. The largest d is a size, without its sign."], "structure": {"cell": {"a": 4.02, "c": 49.762}, "sites": [["Cd", "3a", 0, 0, 0], ["Ga", "3a", 0, 0, 0.1997], ["Ga", "3a", 0, 0, 0.4016], ["Ga", "3a", 0, 0, 0.5984], ["Ga", "3a", 0, 0, 0.8006], ["As", "3a", 0, 0, 0.0521], ["As", "3a", 0, 0, 0.2492], ["As", "3a", 0, 0, 0.4512], ["As", "3a", 0, 0, 0.8502], ["S", "3a", 0, 0, 0.6447]], "relaxed_in": "r²SCAN", "starting_structure": "a calculated one from the Materials Project"}, "values": {"powder_d_pm_per_V": 82.1, "largest_d_with_pump_and_harmonic_polarised_alike_pm_per_V": 116, "light_polarised_for_that_d": "at θ = 71° from z and φ = −30° from x", "d_pm_per_V": {"d33": 98.0, "d22": -85.3, "d31": -54.6}, "refractive_indices_for_light_polarised": {"across c": 3.248, "along c": 3.148}, "miller_ratio_pm_per_V": 0.101}, "ground_state": {"method": "r²SCAN", "program": "dft", "energy_above_hull_meV_per_atom": 7, "magnetic_order": "none"}, "notes_on_the_results": {"notes": ["Miller's ratio is the powder's d over the cube of the mean linear susceptibility. The run bounds its own numerical error at 0.12 pm/V in an entry of d.", "The remaining notes are on the crystal's structure and ground state.", "At its size, the gap in r²SCAN is typically 20 to 40% too narrow, by our tests, and can be under half the real one."]}, "run_times": {"this_property": ["r²SCAN DFPT Raman tensors and χ⁽²⁾ with their ground state (10 atoms, 49 k-points, 1,323-point k-mesh for the density and further k-points of its own for the field's response): 14 min on 16 vCPUs (AMD EPYC)."]}}